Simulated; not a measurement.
{"material": "amorphous SiO₂/largely crystalline HfO₂ with an oxide layer of Sn, at 3.6×10¹⁴ cations/cm²", "family": "thinner and thicker dipole layers between amorphous silica and largely crystalline hafnia", "design": {"dopant": "Sn", "codopant": null, "share": 50, "cations": 4}, "added_cations_1e14_per_cm2": {"Sn": 3.63}, "method": "Learned potentials made this structure. NEP89 quenched the two films, and PET-MAD relaxed them, and then, with every mass set to 25 u, melted the middle of the stack at 5000 K, held it at 3200 K for 4.5 ps, cooled it to 1400 K in 9 ps and then to 100 K, and relaxed it. r²SCAN at 500 eV (PAW, Γ point, dipole correction) then relaxed it for up to 12 steps, towards 0.12 eV/Å. Atoms tagged 0 stayed where the potentials put them, and those tagged 2 moved as one body. The undoped stacks' and crystalline oxides' values were calculated beforehand in the DFT code, with the same PAW files. A threshold shift is the vacuum step of a blank, which is the same stack with a layer of HfO₂, less this stack's. The blank's layer has as many cations as this one. What HSE06 adds to the blank is taken from a blank with eight. No cell was tested for whether bonds still join the silica to the hafnia.", "check_against_measurements": "At this dose the method failed its check. With La, Al and Y, mean shifts from the blank were 0.165 V off, where predicting no shift gives 0.166, though the three came out in the measured order. From the stack with no layer, which wasn't the check's zero, they were 0.05 V off. The measured values were interpolated or scaled from other doses, and the other elements and quantities are unchecked at this one. No measured shift was compared for Sn.", "limits": "There is no silicon channel, gate metal or fixed charge, and the layer was put at the interface by hand. The potentials have no explicit long-range electrostatics. PET-MAD's energies favour large dipoles more than r²SCAN's do, so it probably exaggerates differences between layers. The slab's free faces can set its gap. The melt's height is fixed by an assumed volume for each oxide, which the added thickness mostly repeats.", "note": "This is one small glass. Its step scatters from glass to glass by 0.6 to 1.2 V, depending on the layer, so only the mean of many is a prediction. A state's shares are as the DFT code divides it among the atoms, and another division would give other shares.", "zero_of_the_shifts": "The blank only adds HfO₂ to HfO₂, which should shift nothing, yet its vacuum step lies 0.21 ± 0.05 V from that of the stack with no layer, for an unknown cause. So the zero of these shifts is unsure by about that much, and those from the blank were mostly more negative than the measured ones. This layer's mean shift is negative from the blank and positive from the stack with no layer, so the calculation doesn't show which way it moves a threshold.", "threshold_shift_of_all_cells_V": {"mean": -0.082, "standard_error": 0.066, "cells": 118, "mean_from_the_stack_with_no_layer": 0.111}, "r2SCAN": {"vacuum_step_hafnia_less_silica_eV": -1.412, "slab_gap_eV": 2.752, "highest_filled_state_shares": {"O": 0.96, "Si": 0.0, "Hf": 0.04, "Sn": 0.0}, "lowest_empty_state_shares": {"O": 0.55, "Si": 0.01, "Hf": 0.05, "Sn": 0.4}, "threshold_shift_V": -0.431, "largest_force_left_eV_per_angstrom": 0.12, "dopants": {"Sn": {"effective_coordination_number": 4.58, "oxygen_bond_angstrom": 1.997, "share_of_its_oxygens_on_Si": 0.25, "share_of_its_oxygens_on_Hf": 0.69}}, "Si_O_Si_bridges": 45, "oxygens_on_one_Si": 6, "O_O_bonds": 0}, "structure_from_the_learned_potentials": {"cell_angstrom": [10.5, 10.5, 28.0], "elements": "O Si O Si O O O Si Si Si Si O O O O O O O Si O O O O O O O O Si Si O O O Si Si Si Si O O O O O Si O Si Si O O Si O O O Si Si Si O O Si O O O O O O O O O O Si Si O O Si O O O Hf Hf O O O O Hf Hf O O Hf O O O Hf Hf O Hf O O O O O O Hf Hf Hf O Hf Hf O O O O O O O O O Hf Hf Hf O O O O Hf Hf O O O Hf O O Hf O Hf Hf O Hf O O O O Hf O O O O Sn Sn O O O O O Sn O O Sn O", "tags": "000111001000100001110011001000101100001100001110000111111100111110111110122111221122221221111121112222111211111111122221222222111121212122122222111111111111", "positions_angstrom": [[5.39, 8.342, 5.865], [2.246, 3.444, 5.949], [2.34, 6.485, 7.933], [0.583, 8.838, 11.186], [9.11, 5.196, 10.754], [7.596, 8.749, 12.148], [1.194, 2.421, 5.231], [0.856, 8.887, 6.447], [7.768, 4.566, 10.081], [4.861, 2.137, 6.563], [2.404, 6.354, 6.304], [0.125, 1.775, 7.556], [9.839, 9.161, 10.191], [1.341, 10.381, 6.01], [5.27, 7.155, 8.18], [6.27, 3.005, 6.575], [5.158, 4.375, 8.424], [3.018, 3.867, 9.788], [0.855, 1.281, 11.149], [5.722, 7.045, 12.685], [3.773, 2.955, 5.656], [7.704, 4.504, 8.459], [7.665, 1.693, 12.64], [3.987, 5.8, 11.234], [3.962, 6.274, 5.935], [1.108, 8.76, 8.045], [1.855, 8.087, 10.425], [6.443, 4.4, 7.428], [5.823, 9.786, 6.479], [7.312, 9.922, 5.89], [9.784, 1.588, 11.077], [1.628, 7.661, 5.709], [5.518, 5.7, 11.822], [4.833, 3.018, 12.274], [0.986, 2.712, 8.536], [5.941, 8.342, 9.036], [6.418, 5.698, 6.436], [5.719, 9.681, 8.107], [1.202, 10.27, 11.579], [0.028, 8.032, 12.486], [4.353, 1.982, 8.114], [0.433, 1.247, 6.053], [5.031, 0.62, 6.005], [8.786, 10.09, 6.442], [8.176, 1.632, 11.117], [5.397, 8.559, 10.57], [5.318, 9.674, 13.095], [1.553, 7.498, 8.946], [9.752, 8.802, 6.179], [9.444, 0.815, 5.591], [1.853, 4.984, 5.614], [2.844, 4.641, 11.207], [0.098, 5.205, 10.132], [5.989, 8.562, 12.116], [1.472, 2.167, 12.321], [3.329, 3.678, 12.441], [5.25, 0.422, 14.162], [5.022, 2.654, 10.675], [0.121, 3.906, 9.184], [8.699, 10.322, 8.058], [7.691, 0.294, 10.338], [7.562, 8.283, 9.221], [5.754, 4.314, 12.675], [0.25, 6.553, 9.281], [1.494, 1.7, 9.719], [2.088, 3.343, 7.548], [1.3, 5.122, 11.259], [8.461, 9.623, 9.49], [4.394, 3.177, 9.238], [6.58, 5.545, 10.605], [4.978, 1.782, 13.265], [5.295, 6.881, 6.579], [8.729, 0.747, 18.673], [7.814, 0.525, 22.765], [7.486, 9.275, 20.951], [4.851, 5.778, 18.636], [7.212, 0.507, 17.285], [0.794, 7.474, 19.108], [10.255, 0.53, 22.714], [4.958, 9.281, 20.755], [6.151, 9.188, 17.058], [8.458, 1.479, 14.41], [1.124, 4.025, 21.24], [2.563, 4.024, 22.767], [5.004, 7.529, 22.713], [8.96, 5.775, 22.34], [9.948, 2.959, 14.23], [7.814, 4.025, 22.769], [2.237, 2.275, 20.952], [10.052, 2.241, 18.687], [7.477, 7.644, 16.882], [3.556, 7.46, 19.047], [7.25, 3.939, 17.384], [6.061, 0.449, 19.045], [2.564, 0.524, 22.766], [8.288, 2.22, 16.399], [3.519, 8.792, 16.904], [0.415, 2.911, 16.998], [7.486, 2.276, 20.953], [3.709, 5.774, 22.341], [3.71, 9.273, 22.34], [6.374, 4.026, 21.241], [3.074, 2.264, 17.098], [9.974, 5.744, 18.701], [10.052, 9.419, 18.498], [2.236, 9.275, 20.952], [0.94, 4.076, 19.138], [6.116, 7.492, 19.08], [6.29, 5.773, 17.101], [8.631, 9.468, 17.015], [9.44, 10.375, 14.117], [6.175, 4.115, 19.119], [3.58, 0.304, 18.5], [1.327, 0.77, 15.292], [4.552, 2.136, 18.639], [1.123, 0.525, 21.241], [8.96, 2.275, 22.342], [10.255, 4.03, 22.71], [10.209, 2.282, 20.756], [8.158, 7.597, 15.022], [7.815, 7.525, 22.766], [1.124, 7.525, 21.238], [8.959, 9.275, 22.341], [2.564, 7.523, 22.764], [10.208, 9.284, 20.754], [10.208, 5.784, 20.755], [4.8, 9.107, 18.605], [8.827, 3.996, 18.688], [0.736, 0.593, 19.076], [2.197, 7.448, 17.579], [2.236, 5.773, 20.952], [2.228, 4.039, 17.454], [6.374, 7.525, 21.24], [8.854, 7.336, 18.332], [6.373, 0.524, 21.24], [0.711, 5.746, 17.049], [7.487, 5.774, 20.954], [10.255, 7.53, 22.711], [3.674, 3.986, 18.883], [3.709, 2.274, 22.342], [4.959, 2.281, 20.758], [5.004, 4.029, 22.713], [5.005, 0.526, 22.712], [4.958, 5.784, 20.756], [2.657, 0.174, 16.636], [8.944, 8.58, 13.547], [8.602, 5.124, 16.278], [1.722, 4.124, 15.13], [1.052, 9.222, 17.181], [7.672, 3.006, 10.458], [6.683, 0.57, 15.002], [1.465, 2.353, 14.215], [3.331, 5.77, 17.131], [5.954, 2.317, 17.236], [10.243, 4.298, 15.712], [4.071, 0.336, 15.209]]}, "structure_after_r2SCAN": {"cell_angstrom": [10.5, 10.5, 28.0], "elements": "O Si O Si O O O Si Si Si Si O O O O O O O Si O O O O O O O O Si Si O O O Si Si Si Si O O O O O Si O Si Si O O Si O O O Si Si Si O O Si O O O O O O O O O O Si Si O O Si O O O Hf Hf O O O O Hf Hf O O Hf O O O Hf Hf O Hf O O O O O O Hf Hf Hf O Hf Hf O O O O O O O O O Hf Hf Hf O O O O Hf Hf O O O Hf O O Hf O Hf Hf O Hf O O O O Hf O O O O Sn Sn O O O O O Sn O O Sn O", "tags": "000111001000100001110011001000101100001100001110000111111100111110111110122111221122221221111121112222111211111111122221222222111121212122122222111111111111", "positions_angstrom": [[5.39, 8.342, 5.865], [2.246, 3.444, 5.949], [2.34, 6.485, 7.933], [0.601, 8.831, 11.168], [9.099, 5.158, 10.762], [7.62, 8.672, 12.089], [1.194, 2.421, 5.231], [0.856, 8.887, 6.447], [7.759, 4.531, 10.078], [4.861, 2.137, 6.563], [2.404, 6.354, 6.304], [0.125, 1.775, 7.556], [9.829, 9.131, 10.193], [1.341, 10.381, 6.01], [5.27, 7.155, 8.18], [6.27, 3.005, 6.575], [5.158, 4.375, 8.424], [3.006, 3.851, 9.8], [0.813, 1.247, 10.996], [5.738, 6.987, 12.689], [3.773, 2.955, 5.656], [7.704, 4.504, 8.459], [7.765, 1.637, 12.554], [3.96, 5.71, 11.332], [3.962, 6.274, 5.935], [1.108, 8.76, 8.045], [1.882, 8.101, 10.409], [6.443, 4.4, 7.428], [5.823, 9.786, 6.479], [7.312, 9.922, 5.89], [9.743, 1.453, 10.753], [1.628, 7.661, 5.709], [5.508, 5.634, 11.856], [4.846, 2.953, 12.25], [0.986, 2.712, 8.536], [5.941, 8.342, 9.036], [6.418, 5.698, 6.436], [5.719, 9.681, 8.107], [1.19, 10.285, 11.556], [0.084, 7.975, 12.45], [4.353, 1.982, 8.114], [0.433, 1.247, 6.053], [5.031, 0.62, 6.005], [8.786, 10.09, 6.442], [8.158, 1.567, 11.0], [5.394, 8.499, 10.561], [5.334, 9.592, 13.04], [1.553, 7.498, 8.946], [9.752, 8.802, 6.179], [9.444, 0.815, 5.591], [1.853, 4.984, 5.614], [2.813, 4.564, 11.243], [0.096, 5.189, 10.154], [6.015, 8.484, 12.085], [1.251, 2.312, 12.085], [3.3, 3.533, 12.456], [5.315, 0.347, 14.079], [5.023, 2.651, 10.65], [0.121, 3.906, 9.184], [8.699, 10.322, 8.058], [7.593, 0.218, 10.3], [7.562, 8.247, 9.189], [5.725, 4.251, 12.714], [0.262, 6.545, 9.316], [1.563, 1.647, 9.624], [2.088, 3.343, 7.548], [1.287, 5.093, 11.293], [8.453, 9.587, 9.473], [4.382, 3.179, 9.225], [6.556, 5.473, 10.632], [5.033, 1.69, 13.178], [5.295, 6.881, 6.579], [8.666, 0.578, 18.451], [7.725, 0.424, 22.426], [7.397, 9.174, 20.613], [4.776, 5.685, 18.305], [7.173, 0.373, 17.054], [0.725, 7.391, 18.764], [10.166, 0.429, 22.376], [4.869, 9.18, 20.417], [6.106, 9.076, 16.764], [8.57, 1.399, 14.3], [1.035, 3.924, 20.902], [2.474, 3.922, 22.428], [4.916, 7.428, 22.375], [8.871, 5.674, 22.002], [9.94, 2.966, 14.03], [7.725, 3.924, 22.43], [2.148, 2.174, 20.614], [9.938, 2.134, 18.309], [7.409, 7.511, 16.695], [3.49, 7.371, 18.726], [7.211, 3.833, 17.145], [5.968, 0.352, 18.734], [2.475, 0.423, 22.428], [8.37, 2.096, 16.313], [3.455, 8.706, 16.589], [0.38, 2.88, 16.65], [7.397, 2.175, 20.615], [3.62, 5.673, 22.003], [3.621, 9.172, 22.002], [6.285, 3.925, 20.903], [3.01, 2.187, 16.79], [9.881, 5.621, 18.358], [10.002, 9.313, 18.199], [2.147, 9.174, 20.614], [0.859, 4.008, 18.797], [6.051, 7.391, 18.725], [6.248, 5.647, 16.8], [8.585, 9.344, 16.732], [9.508, 10.28, 13.998], [6.082, 4.0, 18.798], [3.506, 0.225, 18.203], [1.455, 0.709, 14.839], [4.499, 2.049, 18.309], [1.034, 0.424, 20.902], [8.871, 2.174, 22.004], [10.166, 3.929, 22.372], [10.12, 2.181, 20.418], [8.212, 7.372, 14.847], [7.726, 7.424, 22.427], [1.035, 7.424, 20.9], [8.87, 9.174, 22.002], [2.475, 7.422, 22.426], [10.119, 9.183, 20.416], [10.119, 5.683, 20.417], [4.713, 9.018, 18.274], [8.732, 3.865, 18.505], [0.673, 0.526, 18.71], [2.137, 7.364, 17.258], [2.147, 5.672, 20.613], [2.184, 3.967, 17.167], [6.285, 7.424, 20.902], [8.772, 7.253, 18.132], [6.284, 0.423, 20.901], [0.692, 5.728, 16.725], [7.398, 5.673, 20.616], [10.166, 7.429, 22.373], [3.611, 3.893, 18.586], [3.62, 2.173, 22.004], [4.87, 2.18, 20.419], [4.915, 3.928, 22.375], [4.916, 0.425, 22.374], [4.869, 5.682, 20.418], [2.589, 0.092, 16.351], [8.973, 8.487, 13.476], [8.681, 5.081, 16.252], [1.747, 4.166, 14.852], [1.004, 9.167, 16.843], [7.643, 2.966, 10.41], [6.781, 0.501, 14.84], [1.521, 2.409, 13.968], [3.296, 5.684, 16.826], [5.932, 2.222, 16.924], [10.271, 4.366, 15.413], [4.202, 0.288, 15.18]]}, "run_times": ["melt and quench of 2 cells with the learned potential PET-MAD, 64 runs (156 atoms): 2,024 to 5,084 s each on 4 vCPUs (AMD EPYC, Intel Xeon).", "r²SCAN relaxation, 128 runs (156 atoms): 91 to 918 s each on 16 vCPUs (AMD EPYC, Intel Xeon).", "HSE06 single point, 4 runs (156 atoms): 401 to 711 s each on 16 vCPUs (AMD EPYC, Intel Xeon)."]}